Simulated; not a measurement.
{"formula": "Zn2TeS", "space_group": "Cm", "property": "point defect", "of": {"defect": "F on Te's site", "site": ["Te", "2a", 0.4256, 0, 0.7915]}, "method": {"name": "r²SCAN supercell at one k-point, searched from several starting structures in PBEsol, corrected for its size, and set against HSE06's band edges", "program": "VASP 6.6.1, with our DFT code for the band edges and the permittivity, and pydefect 0.10.1 for the correction"}, "notes": ["Only the nearest neighbours are listed, so longer bonds may be left out.", "The remaining notes are on the crystal's structure and ground state.", "The gap in r²SCAN is typically 20 to 30% too narrow, by our tests."], "caution": "Some of these results are doubtful; see the notes after them.", "structure": {"cell": {"a": 13.464, "b": 4.078, "c": 7.037, "beta": 100.39}, "sites": [["Zn", "2a", 0, 0, 0], ["Zn", "2a", 0.2278, 0, 0.748], ["Zn", "2a", 0.4718, 0, 0.4433], ["Zn", "2a", 0.7437, 0, 0.2031], ["Te", "2a", 0.4256, 0, 0.7915], ["Te", "2a", 0.6692, 0, 0.5256], ["S", "2a", 0.1784, 0, 0.0482], ["S", "2a", 0.921, 0, 0.275]], "relaxed_in": "r²SCAN", "starting_structure": "a calculated one from the Alexandria database"}, "values": {"host_band_gap_eV": 2.1, "stable_charges": [1, -1], "transition_levels": [{"charges": "+1/-1", "above_valence_band_eV": 1.39, "below_conduction_band_eV": 0.72}], "formation_energy_with_fermi_level_at_valence_band_top_eV": {"+1": 0.14, "0": 2.05, "-1": 2.9}, "formation_energy_with_fermi_level_in_mid_gap_eV": 1.19, "growth_for_these_energies": {"favours_the_defect": "most", "chemical_potentials_from_elements_at_0_K_eV": {"F": -3.89, "Te": -1.14}, "in_equilibrium_with": ["the phases into which the crystal would decompose, in its place", "elemental Zn", "solid ZnTe from the Materials Project", "solid ZnF₂ from the Materials Project"]}}, "ground_state": {"method": "r²SCAN", "program": "our DFT code", "energy_above_hull_meV_per_atom": 50, "magnetic_order": "none"}, "notes_on_the_results": {"notes": ["Charges from +1 to −1 were calculated, in a supercell of 48 atoms whose images lie 10.7 Å apart. There, at one mean-value k-point, away from Γ, VASP relaxed 13 defect structures with PBEsol, and then, with r²SCAN, the best at each charge that the defect held. A relaxation stops, often at its first step in the second functional, once it is predicted to gain under 4 meV more in the first or 8 meV in the second, and that gain is counted. One that runs out of steps may have up to 50 meV left. The size correction (after Kumagai and Oba) uses a static permittivity of 9.8 to 10.2 by axis. Of two sites it is on the one that is lowest at a charge of +1, by 0.10 eV in PBEsol. Its other charges were started only there, and on another site its levels may differ.", "Aligned by the mean electrostatic potential, HSE06's valence-band top lies 0.29 eV below r²SCAN's, and its conduction-band bottom 0.19 eV above r²SCAN's, whose gap is 1.62 eV with the supercell's settings. These values leave out spin–orbit coupling, which narrows the ground state's gap by 0.10 eV. Unless it is said below, a deep level stays put while those edges move, so its depth changes by that edge's shift.", "The level (+1/−1) takes more than one electron at once (negative U), and there the charge 0 lies 0.53 eV higher.", "At a charge of +1, it has 2 Zn at 1.99 Å, where Te had 4 Zn at 2.60 to 2.63 Å (of which 2 Zn are now 3.81 Å away), and lies 1.0 Å off the site. At a charge of −1, it has 2 Zn at 1.99 Å, where Te had 4 Zn at 2.60 to 2.63 Å (of which 2 Zn are now 2.90 to 3.34 Å away), and lies 1.1 Å off the site, and one Zn atom has moved 1.5 Å off its site.", "These energies put the crystal 50 meV per atom above its competing phases of other formulas, so it is taken as level with them, which narrows the chemical potentials' range or fixes them.", "F₂ is taken as no richer than at 1000 K and 1 bar, and all else is at 0 K. No growth is in equilibrium with so unstable a crystal. Its own atoms' chemical potentials are on average 0.05 eV higher than those that are used, and one element's may be many times that, which would shift the formation energies, but not the levels."], "on_the_method": {"known_error": "Twenty donors' levels were 0.15 eV from measured ones on average, but the seven deeper than 0.1 eV were 0.4 off and the worst 1.4; formation energies were 0.5 eV off for Schottky and Frenkel pairs, nearly all in halides, and a like calculation of neutral oxygen vacancies was 0.8 eV off."}}, "run_times": {"this_property": ["Our DFT code, r²SCAN single point (8 atoms, 60 k-points): 5 s on 4 vCPUs (Intel Xeon 6975P-C).", "Our DFT code, HSE06 single point with band energies (8 atoms, 64 k-points, bands at 1 k-point): 79 s on 16 vCPUs (AMD EPYC).", "Our DFT code, r²SCAN single point with band energies (8 atoms, 96 k-points, bands at 4 k-points): 18 s on 4 vCPUs (Intel Xeon Platinum 8488C).", "Our DFT code, r²SCAN DFPT Γ-point phonons, permittivity and Born charges with their ground state (8 atoms, 80 k-points, 640-point k-mesh for the density and further k-points of its own for the field's response): 95 s on 16 vCPUs (AMD EPYC).", "pydefect, finite-size charge corrections, 12 runs: 2 to 3 s each on 4 vCPUs (AMD EPYC), summing to 30 s.", "Its runs, timed or not, include those on the perfect crystal, and any on an element, but not those behind its hull of competing phases."]}}